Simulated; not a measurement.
{"formula": "NdFe4Al8", "space_group": "I4/mmm", "property": "Bader charges", "method": {"name": "r²SCAN, with Bader's analysis of the density", "program": "our DFT code", "known_error": "In our tests on ten compounds of lanthanides with 4f in the core, our DFT code's charge on the lanthanide was 0.03 to 0.08 e higher than VASP's, and no other element's differed by more."}, "notes": ["Sites are numbered by element in the order of the structure's list, and are given only where an element's atoms differ by 0.05 e or more.", "A Bader charge is not an oxidation state: in a salt it's usually smaller, and in an alloy it also counts how the atoms share the space.", "Our own script averages the atoms' charges, and gives any maximum of the density on a bond between two like atoms of a non-metal or metalloid to those atoms.", "Electrons between the atoms, as in an electride, count as an atom's unless the density has a maximum there.", "The remaining notes are on the crystal's structure and ground state.", "Nd is calculated as trivalent, with its 4f electrons held in the core, so their moment and levels are left out. Its PAW file is pslibrary's, regenerated with an added f projector that was set by agreement with VASP.", "r²SCAN can give a metal moments that are too large, or that the real one lacks, and can choose the wrong order."], "caution": "The crystal's structure or ground state is in some doubt; see the notes after the results.", "structure": {"cell": {"a": 8.807, "c": 5.01}, "sites": [["Nd", "2a", 0, 0, 0], ["Fe", "8f", 0.25, 0.25, 0.25], ["Al", "8i", 0.3437, 0, 0], ["Al", "8j", 0.2745, 0.5, 0]], "relaxed_in": "r²SCAN", "starting_structure": "a calculated one from the Materials Project"}, "values": {"mean_charges_e": {"Nd": 1.3, "Fe": -1.65, "Al": 0.66}, "charges_of_unlike_sites_e": {"Al1": 0.54, "Al2": 0.79}, "mean_basin_volumes_Å3": {"Nd": 18.7, "Fe": 19.3, "Al": 12.3}}, "ground_state": {"method": "r²SCAN", "program": "our DFT code", "energy_above_hull_meV_per_atom": 0, "magnetic_order_without_4f_moments": "ferromagnetic", "kind_of_order_is_decided_in_this_method": false}, "notes_on_the_results": {"notes": ["The remaining notes are on the crystal's structure and ground state.", "The magnetic order is undecided, since the lowest states are too close to rank with confidence."]}, "run_times": {"this_property": ["Our DFT code, r²SCAN single point with Bader charges (13 atoms, 500 k-points, spin-polarised): 30 s on 16 vCPUs (AMD EPYC)."]}}